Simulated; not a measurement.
{"formula": "Li3TaO4", "space_group": "C2/m", "property": "band gap under pressure", "method": {"name": "r²SCAN, from cells of slightly less and more volume with the shape and atoms relaxed, at 0 K", "program": "dft", "known_error": "In our tests of r²SCAN on nine mostly stiff crystals without moments, the gap's dE/d ln V was on average 1.0 eV from the measured one and its dE/dP 7 meV per GPa, though a soft crystal's error per GPa can be many times that."}, "notes": ["The slopes leave out spin–orbit coupling, which can change them.", "The remaining notes are on the crystal's structure and ground state.", "In a wide-gap oxide of Ti, V, Nb, Ta, Mo or W, the gap in r²SCAN is typically 0 to 15% below the measured edge of absorption, by our tests."], "caution": "Some of these results are doubtful; see the notes after them.", "values": {"gap_slope_with_pressure_meV_per_GPa": -24.0, "gap_slope_with_log_volume_eV": 2.24, "least_direct_gap_slope_with_log_volume_eV": 2.08, "hydrostatic_bulk_modulus_GPa": 93.4}, "structure": {"cell": {"a": 9.82, "b": 3.041, "c": 5.113, "beta": 102.5}, "sites": [["Li", "2a", 0, 0, 0], ["Li", "4i", 0.2486, 0, 0.7925], ["Ta", "2d", 0, 0.5, 0.5], ["O", "4i", 0.1119, 0, 0.3907], ["O", "4i", 0.38, 0, 0.1451]], "relaxed_in": "r²SCAN", "starting_structure": "a calculated one from the Open Quantum Materials Database"}, "ground_state": {"method": "r²SCAN", "program": "dft", "energy_above_hull_meV_per_atom": 60, "band_gap_eV": 3.17, "band_gap_with_spin_orbit_eV": 3.18, "magnetic_order": "none"}, "notes_on_the_results": {"notes": ["With 2% less and more volume (steps of 0.02 in ln V), and the shape and atoms relaxed, the pressure changes by +1.99 and −1.75 GPa, which is a bulk modulus of 93.4 GPa. Each 1% of volume changes a by 0.53%, b by 0.23% and c by 0.32%, and the angles too.", "The r²SCAN gap changes by −43 meV when squeezed and by +47 meV when stretched, so dE/d ln V is 2.24 eV and dE/dP is −24.0 meV per GPa.", "The least direct gap changes by −39 meV when squeezed and by +44 meV when stretched, so its dE/d ln V is 2.08 eV and its dE/dP is −22.3 meV per GPa.", "Its elastic constants didn't settle whether the structure is mechanically stable, and these results are for it with its symmetry kept.", "The remaining notes are on the crystal's structure and ground state.", "The crystal lies 60 meV per atom above another structure of this formula, a measured one (COD 2202041) in space group C2/c."]}, "run_times": {"this_property": ["r²SCAN relaxation in a fixed cell, 7 runs (8 atoms, 540 k-points): from 6 s (1 step) to 12 s (6 steps) on 16 vCPUs (AMD EPYC), summing to 66 s.", "r²SCAN single point with band energies, 3 runs (8 atoms, 128 k-points, bands at 98 k-points): 6 to 9 s each on 4 vCPUs (AMD EPYC), summing to 23 s.", "Together these used 19 vCPU-minutes."]}}